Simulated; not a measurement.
{"material": "Cu₂As on c-BN(001)", "family": "contacts to nitride semiconductors", "design": {"semiconductor": "c-BN", "face": "(001)", "contact": "Cu2As"}, "name": "Cu₂As on c-BN(001)", "semiconductor": "c-BN", "semiconductor_face": "(001)", "contact": "Cu2As", "contact_structure": "relaxed from COD 1527863", "contact_space_group": "P4/nmm", "spin": "none, so any magnetic order is left out", "terminating_element": null, "segregated_element": null, "method": "Periodic cells of alternating semiconductor and contact, each with two interfaces and its own orientation of the contact, which takes the strain. The learned potential PET-MAD chose each cell's endings and arrangement. Our DFT code then relaxed all but the semiconductor's middle in r²SCAN (PAW, 480 eV). A barrier joins r²SCAN's Fermi level to the bulk's HSE06 band edges through the electrostatic potential in that middle, with spin–orbit coupling in the valence edge. It and the interface energy are means of the cell's two interfaces. The interface energy is against the bulk semiconductor and the strained contact, whose strain energy is the learned potential's, at the chemical potentials given, which are in the middle of any range that is left free, and against the pure element for any added atoms. That with no reservoir has each cell at the potentials that favour it least, of those that the two crystals allow. A relaxation has settled once its forces are under 0.12 eV/Å and the next step promises under 0.03 eV, or once they are under 0.35 eV/Å and two steps have gained under 0.03 eV.", "check_against_measurements": {"summary": "This method failed its comparison with measurements on such contacts. Against published electron barriers of 13 contacts on GaN and AlN, it was 1.16 eV off (root mean square), though studies of n-type and p-type layers differ by more than that among themselves. Within one study, the difference between two contacts was 1.00 eV off, which is worse than the 0.42 eV of predicting none. AlGaN₂, BN, most compounds and interface energies are unchecked. That comparison came before the search was made to favour stoichiometric faces, and a rerun of most of its cases was still worse than predicting none. The calculated gaps of GaN and AlN are 3.15 and 5.61 eV, against a measured 3.43 (Liu et al., MRS Proceedings) and 6.02 (Physical Review B 82, 075208, 2010). So these values are this method's, and aren't known to be a real contact's.", "properties": {}}, "notes": ["arsenic's chemical potential is against its layers as r²SCAN relaxed them, which lie much further apart than in grey arsenic", "every interface is clean and at 0 K; the search lets the outer 3 to 4 Å of each crystal mix, which for a reactive metal can take up most or all of the contact, as that may be only 11 Å thick", "the search is short and can miss the lowest arrangement, and the barriers have no image lowering or band bending", "the k-mesh is shifted to leave out the zone's centre, so states at a band's very edge aren't sampled; a negative barrier means that the Fermi level lies in the band, and its size is rough", "VASP supplied the band edges' small steps from the k-mesh to the true extrema, and the spin–orbit shift", "in choosing the cells, any more or less N than a stoichiometric face has was priced at whichever end of the semiconductor's range of chemical potentials favours it least"], "electron_barrier_eV": 3.26, "hole_barrier_eV": 2.52, "hse06_band_gap_eV": 5.78, "interface_energy_J_per_m2": 4.14, "interface_energy_with_no_reservoir_J_per_m2": 4.3, "values_are": "means over the cells", "cells_without_a_result": 0, "barrier_standard_error_eV": 0.27, "barrier_standard_error_is": "from these cells' scatter", "chemical_potentials_against_the_elements_eV": {"B": -1.32, "N": -1.32, "Cu": 0.01, "As": 0.01}, "cells": [{"contact_face": "(001)", "contact_strains_percent": [-4.4, -4.4], "area_angstrom2": 26.1, "formula": "As10B36Cu17N36", "electron_barrier_eV": 2.99, "hole_barrier_eV": 2.79, "interface_energy_J_per_m2": 4.16, "rough_electron_barriers_at_the_semiconductors_upper_and_lower_faces_from_the_field_in_its_middle_eV": [2.73, 3.25], "k_mesh": [6, 6, 1], "largest_force_eV_per_angstrom": 0.299, "relaxation_settled": true, "thickest_mixed_layer_angstrom": 0.0, "contact_atoms": 27, "contact_atoms_over_3.6_angstrom_from_the_semiconductors": 17, "structure_from_the_learned_potential": {"lattice_angstrom": [[5.11, 0.0, 0.0], [0.0, 5.11, 0.0], [-2.098, -1.088, 31.31]], "species": ["Cu", "Cu", "Cu", "Cu", "As", "Cu", "As", "N", "N", "B", "B", "B", "B", "N", "N", "N", "N", "B", "B", "B", "B", "N", "N", "N", "N", "B", "B", "B", "B", "N", "N", "N", "N", "B", "B", "B", "B", "N", "N", "N", "N", "B", "B", "B", "B", "N", "N", "N", "N", "B", "B", "B", "B", "N", "N", "N", "N", "B", "B", "B", "B", "N", "N", "N", "N", "B", "B", "B", "B", "N", "N", "N", "N", "B", "B", "B", "B", "N", "N", "Cu", "As", "As", "Cu", "Cu", "Cu", "As", "As", "Cu", "Cu", "Cu", "Cu", "As", "As", "Cu", "Cu", "Cu", "Cu", "As", "As"], "cartesian_positions_angstrom": [[2.927, 3.243, -11.359], [2.724, 0.578, -11.317], [0.41, 4.474, -10.894], [1.246, 2.045, -10.015], [4.034, 1.863, -9.794], [3.743, 4.616, -8.989], [1.229, 4.593, -8.678], [3.829, 2.659, -8.106], [1.271, 2.718, -8.094], [2.555, 2.584, -7.275], [5.101, 2.584, -7.256], [4.815, 5.084, -7.142], [2.886, 5.089, -7.117], [2.561, 1.28, -6.358], [5.102, 1.28, -6.348], [2.578, 3.831, -6.281], [5.082, 3.826, -6.273], [1.278, 1.264, -5.446], [1.277, 3.842, -5.411], [3.835, 1.297, -5.408], [3.833, 3.816, -5.363], [1.277, 2.547, -4.528], [1.278, 0.005, -4.517], [3.832, 0.009, -4.506], [3.831, 2.545, -4.494], [2.549, 2.551, -3.606], [2.554, 0.005, -3.607], [5.116, 2.55, -3.606], [5.113, 0.005, -3.608], [2.555, 3.832, -2.71], [2.555, 1.278, -2.71], [5.11, 3.832, -2.71], [5.11, 1.278, -2.71], [3.832, 1.278, -1.807], [3.832, 3.832, -1.807], [1.278, 1.278, -1.807], [1.278, 3.832, -1.807], [3.832, 2.555, -0.903], [3.832, 5.11, -0.903], [1.278, 2.555, -0.903], [1.278, 5.11, -0.903], [0.0, 0.0, 0.0], [0.0, 2.555, 0.0], [2.555, 0.0, 0.0], [2.555, 2.555, 0.0], [0.0, 1.278, 0.903], [0.0, 3.832, 0.903], [2.555, 1.278, 0.903], [2.555, 3.832, 0.903], [1.278, 3.832, 1.807], [1.278, 1.278, 1.807], [3.832, 3.832, 1.807], [3.832, 1.278, 1.807], [1.278, 5.11, 2.71], [1.278, 2.555, 2.71], [3.832, 5.11, 2.71], [3.832, 2.555, 2.71], [2.562, 2.556, 3.606], [2.562, -0.001, 3.606], [-0.005, 2.555, 3.603], [-0.005, 0.003, 3.604], [2.565, 3.832, 4.512], [5.102, 3.833, 4.507], [2.565, 1.277, 4.514], [5.101, 1.28, 4.515], [1.275, 3.832, 5.373], [1.277, 1.277, 5.379], [3.841, 3.834, 5.421], [3.837, 1.278, 5.426], [1.276, 2.562, 6.271], [1.274, 5.102, 6.272], [3.832, 2.557, 6.364], [3.83, 5.108, 6.364], [2.524, 2.561, 7.136], [2.522, 5.102, 7.138], [0.038, 5.109, 7.272], [0.04, 2.556, 7.272], [0.149, 1.279, 8.104], [0.154, 3.83, 8.117], [2.08, 3.823, 8.77], [2.059, 1.273, 8.76], [4.222, 3.857, 9.718], [4.446, 1.267, 9.914], [4.804, 3.327, 12.044], [2.198, 0.911, 12.157], [4.75, 0.842, 12.213], [2.173, 3.47, 12.062], [3.472, 4.68, 13.946], [0.924, 2.166, 13.986], [0.931, 4.683, 13.97], [3.483, 2.174, 13.959], [2.217, 0.88, 15.68], [4.754, 3.43, 15.731], [2.215, 3.431, 15.86], [4.79, 0.866, 15.982], [1.725, 0.816, 18.027], [4.572, 3.35, 18.167], [2.098, 3.438, 18.337], [4.26, 0.845, 18.567]]}, "structure_relaxed_in_r2scan": {"lattice_angstrom": [[5.11, 0.0, 0.0], [0.0, 5.11, 0.0], [-2.062, -1.117, 31.389]], "species": ["Cu", "Cu", "Cu", "Cu", "As", "Cu", "As", "N", "N", "B", "B", "B", "B", "N", "N", "N", "N", "B", "B", "B", "B", "N", "N", "N", "N", "B", "B", "B", "B", "N", "N", "N", "N", "B", "B", "B", "B", "N", "N", "N", "N", "B", "B", "B", "B", "N", "N", "N", "N", "B", "B", "B", "B", "N", "N", "N", "N", "B", "B", "B", "B", "N", "N", "N", "N", "B", "B", "B", "B", "N", "N", "N", "N", "B", "B", "B", "B", "N", "N", "Cu", "As", "As", "Cu", "Cu", "Cu", "As", "As", "Cu", "Cu", "Cu", "Cu", "As", "As", "Cu", "Cu", "Cu", "Cu", "As", "As"], "cartesian_positions_angstrom": [[2.977, 3.243, -11.334], [2.746, 0.562, -11.313], [0.427, 4.481, -10.9], [1.247, 2.065, -10.026], [4.028, 1.814, -9.774], [3.756, 4.618, -8.969], [1.236, 4.587, -8.664], [3.834, 2.664, -8.12], [1.278, 2.706, -8.105], [2.563, 2.57, -7.279], [5.103, 2.581, -7.26], [4.854, 5.078, -7.146], [2.824, 5.078, -7.136], [2.564, 1.268, -6.365], [5.101, 1.273, -6.357], [2.576, 3.82, -6.292], [5.088, 3.823, -6.28], [1.278, 1.26, -5.457], [1.279, 3.836, -5.414], [3.834, 1.292, -5.419], [3.831, 3.813, -5.376], [1.278, 2.54, -4.529], [1.277, 0.002, -4.522], [3.834, 0.006, -4.508], [3.83, 2.542, -4.505], [2.553, 2.55, -3.612], [2.553, 0.005, -3.614], [5.11, 2.55, -3.614], [5.113, 0.005, -3.612], [2.555, 3.832, -2.71], [2.555, 1.278, -2.71], [5.11, 3.832, -2.71], [5.11, 1.278, -2.71], [3.832, 1.278, -1.807], [3.832, 3.832, -1.807], [1.278, 1.278, -1.807], [1.278, 3.832, -1.807], [3.832, 2.555, -0.903], [3.832, 5.11, -0.903], [1.278, 2.555, -0.903], [1.278, 5.11, -0.903], [0.0, 0.0, 0.0], [0.0, 2.555, 0.0], [2.555, 0.0, 0.0], [2.555, 2.555, 0.0], [0.0, 1.278, 0.903], [0.0, 3.832, 0.903], [2.555, 1.278, 0.903], [2.555, 3.832, 0.903], [1.278, 3.832, 1.807], [1.278, 1.278, 1.807], [3.832, 3.832, 1.807], [3.832, 1.278, 1.807], [1.278, 5.11, 2.71], [1.278, 2.555, 2.71], [3.832, 5.11, 2.71], [3.832, 2.555, 2.71], [2.562, 2.56, 3.608], [2.561, 0.002, 3.608], [-0.006, 2.553, 3.608], [-0.004, 0.002, 3.608], [2.567, 3.837, 4.516], [5.103, 3.833, 4.511], [2.567, 1.282, 4.518], [5.103, 1.278, 4.523], [1.273, 3.835, 5.386], [1.282, 1.281, 5.392], [3.844, 3.84, 5.428], [3.835, 1.285, 5.443], [1.283, 2.564, 6.281], [1.285, 5.109, 6.279], [3.836, 2.57, 6.364], [3.838, 5.114, 6.367], [2.533, 2.619, 7.144], [2.533, 5.064, 7.146], [0.048, 5.115, 7.272], [0.044, 2.565, 7.271], [0.159, 1.29, 8.111], [0.164, 3.838, 8.112], [2.077, 3.837, 8.774], [2.059, 1.29, 8.766], [4.256, 3.892, 9.696], [4.517, 1.29, 9.918], [4.718, 3.315, 12.101], [2.125, 0.849, 12.168], [4.68, 0.822, 12.232], [2.113, 3.408, 12.076], [3.41, 4.644, 13.988], [0.862, 2.144, 14.007], [0.878, 4.65, 13.988], [3.417, 2.138, 14.008], [2.135, 0.865, 15.736], [4.686, 3.425, 15.829], [2.128, 3.416, 15.893], [4.712, 0.866, 15.992], [1.816, 0.79, 18.128], [4.617, 3.293, 18.27], [2.131, 3.404, 18.398], [4.302, 0.819, 18.723]]}}, {"contact_face": "(001)", "contact_strains_percent": [6.9, 6.9], "area_angstrom2": 32.6, "formula": "As14B43Cu27N42", "electron_barrier_eV": 3.53, "hole_barrier_eV": 2.25, "interface_energy_J_per_m2": 4.12, "rough_electron_barriers_at_the_semiconductors_upper_and_lower_faces_from_the_field_in_its_middle_eV": [3.46, 3.6], "k_mesh": [6, 6, 1], "largest_force_eV_per_angstrom": 0.333, "relaxation_settled": true, "thickest_mixed_layer_angstrom": 0.0, "contact_atoms": 41, "contact_atoms_over_3.6_angstrom_from_the_semiconductors": 30, "structure_from_the_learned_potential": {"lattice_angstrom": [[2.555, 5.11, 0.0], [-5.11, 2.555, 0.0], [2.406, -0.91, 34.209]], "species": ["Cu", "Cu", "Cu", "As", "As", "Cu", "Cu", "Cu", "Cu", "As", "As", "Cu", "Cu", "B", "B", "B", "N", "N", "N", "N", "N", "B", "B", "B", "B", "B", "N", "N", "N", "N", "N", "B", "B", "B", "B", "B", "N", "N", "N", "N", "N", "B", "B", "B", "B", "B", "N", "N", "N", "N", "N", "B", "B", "B", "B", "B", "N", "N", "N", "N", "N", "B", "B", "B", "B", "B", "N", "N", "N", "N", "N", "B", "B", "B", "B", "B", "N", "N", "N", "N", "N", "B", "B", "B", "B", "B", "N", "N", "N", "N", "N", "B", "B", "B", "B", "B", "N", "N", "As", "As", "Cu", "Cu", "Cu", "Cu", "As", "As", "Cu", "Cu", "Cu", "Cu", "As", "As", "Cu", "Cu", "Cu", "Cu", "As", "As", "Cu", "Cu", "Cu", "Cu", "As", "As", "Cu", "Cu"], "cartesian_positions_angstrom": [[-1.074, 1.426, -13.163], [-3.777, 2.821, -13.026], [-1.38, 3.696, -12.032], [-0.509, 5.923, -11.796], [0.877, 2.438, -11.834], [-1.083, 1.497, -10.63], [-3.666, 2.911, -10.541], [-2.253, 5.298, -10.209], [0.552, 2.736, -9.18], [2.073, 4.816, -9.103], [-1.771, 3.112, -8.914], [-0.005, 5.014, -7.828], [-2.642, 5.118, -7.759], [0.168, 2.566, -7.119], [2.451, 5.093, -7.122], [-2.448, 2.587, -7.039], [0.005, 1.265, -6.378], [-2.574, 1.324, -6.368], [0.01, 3.723, -6.274], [-2.564, 6.475, -6.29], [-2.567, 3.785, -6.257], [-1.286, 6.395, -5.441], [-1.259, 3.83, -5.412], [-1.311, 1.283, -5.417], [1.276, 3.832, -5.409], [-3.802, 3.825, -5.376], [-1.276, 5.115, -4.525], [1.262, 5.121, -4.521], [-1.278, 2.543, -4.505], [-3.828, 5.102, -4.502], [-3.836, 2.556, -4.497], [-0.003, 5.118, -3.611], [-2.552, 2.551, -3.6], [-2.554, 5.11, -3.607], [-0.004, 0.005, -3.607], [-0.003, 2.548, -3.603], [0.0, 6.387, -2.71], [-2.555, 3.832, -2.71], [-2.555, 6.387, -2.71], [0.0, 1.278, -2.71], [0.0, 3.832, -2.71], [1.278, 3.832, -1.807], [-1.278, 1.278, -1.807], [-1.278, 3.832, -1.807], [-1.278, 6.387, -1.807], [-3.832, 3.832, -1.807], [1.278, 5.11, -0.903], [-1.278, 2.555, -0.903], [-1.278, 5.11, -0.903], [-3.832, 2.555, -0.903], [-3.832, 5.11, -0.903], [-2.555, 5.11, 0.0], [0.0, 0.0, 0.0], [0.0, 2.555, 0.0], [0.0, 5.11, 0.0], [-2.555, 2.555, 0.0], [-2.555, 6.387, 0.903], [0.0, 1.278, 0.903], [0.0, 3.832, 0.903], [0.0, 6.387, 0.903], [-2.555, 3.832, 0.903], [-1.278, 3.832, 1.807], [-1.278, 6.387, 1.807], [-3.832, 3.832, 1.807], [1.278, 3.832, 1.807], [-1.278, 1.278, 1.807], [-1.278, 5.11, 2.71], [-3.832, 2.555, 2.71], [-3.832, 5.11, 2.71], [1.278, 5.11, 2.71], [-1.278, 2.555, 2.71], [0.001, 2.559, 3.607], [0.003, 5.114, 3.607], [-2.557, 2.55, 3.608], [-2.555, 5.114, 3.606], [0.001, 0.005, 3.61], [-2.569, 3.827, 4.498], [-2.54, 6.396, 4.496], [0.003, 3.837, 4.504], [-2.541, 1.273, 4.527], [-0.011, 1.285, 4.532], [-1.3, 3.822, 5.377], [1.309, 3.842, 5.382], [-1.262, 6.373, 5.402], [-3.845, 3.847, 5.412], [-1.28, 1.277, 5.471], [-1.283, 5.065, 6.27], [1.294, 2.608, 6.276], [-3.837, 2.558, 6.308], [-1.298, 2.559, 6.355], [1.304, 5.096, 6.392], [0.018, 2.884, 7.161], [-0.03, 4.756, 7.171], [-2.539, 5.113, 7.199], [-2.589, 2.664, 7.222], [-2.514, 7.544, 7.249], [-2.662, 3.895, 8.062], [-2.372, 6.326, 8.105], [-0.474, 6.218, 8.686], [0.56, 1.504, 8.717], [-0.719, 3.762, 9.002], [-2.969, 6.039, 9.983], [0.193, 2.27, 10.961], [-0.344, 6.502, 11.07], [-1.854, 3.703, 11.186], [1.763, 5.176, 11.577], [-2.545, 5.612, 12.483], [-1.385, 2.039, 13.084], [-3.803, 3.178, 12.782], [-0.201, 4.423, 12.859], [0.678, 2.566, 14.28], [-0.788, 6.36, 14.339], [-2.128, 4.139, 14.461], [1.907, 4.834, 14.186], [0.654, 2.231, 16.644], [-0.655, 6.618, 16.719], [-1.955, 3.743, 16.798], [2.027, 5.118, 16.602], [-2.6, 5.749, 18.123], [-1.258, 1.808, 18.289], [-3.856, 3.161, 18.454], [0.089, 4.444, 17.917], [0.634, 2.611, 19.714], [-0.64, 6.231, 19.691], [-1.597, 4.022, 19.871], [1.618, 4.831, 20.001]]}, "structure_relaxed_in_r2scan": {"lattice_angstrom": [[2.555, 5.11, 0.0], [-5.11, 2.555, 0.0], [2.343, -1.006, 34.073]], "species": ["Cu", "Cu", "Cu", "As", "As", "Cu", "Cu", "Cu", "Cu", "As", "As", "Cu", "Cu", "B", "B", "B", "N", "N", "N", "N", "N", "B", "B", "B", "B", "B", "N", "N", "N", "N", "N", "B", "B", "B", "B", "B", "N", "N", "N", "N", "N", "B", "B", "B", "B", "B", "N", "N", "N", "N", "N", "B", "B", "B", "B", "B", "N", "N", "N", "N", "N", "B", "B", "B", "B", "B", "N", "N", "N", "N", "N", "B", "B", "B", "B", "B", "N", "N", "N", "N", "N", "B", "B", "B", "B", "B", "N", "N", "N", "N", "N", "B", "B", "B", "B", "B", "N", "N", "As", "As", "Cu", "Cu", "Cu", "Cu", "As", "As", "Cu", "Cu", "Cu", "Cu", "As", "As", "Cu", "Cu", "Cu", "Cu", "As", "As", "Cu", "Cu", "Cu", "Cu", "As", "As", "Cu", "Cu"], "cartesian_positions_angstrom": [[-1.029, 1.464, -13.123], [-3.832, 2.866, -12.933], [-1.372, 3.74, -11.997], [-0.505, 5.983, -11.771], [0.89, 2.477, -11.759], [-1.105, 1.502, -10.589], [-3.579, 2.966, -10.448], [-2.219, 5.352, -10.169], [0.601, 2.615, -9.196], [2.143, 4.85, -9.079], [-1.674, 3.187, -8.907], [-0.026, 5.031, -7.874], [-2.641, 5.114, -7.722], [0.204, 2.555, -7.139], [2.441, 5.107, -7.105], [-2.416, 2.591, -7.05], [-0.001, 1.276, -6.365], [-2.566, 1.339, -6.382], [0.026, 3.727, -6.3], [-2.559, 6.48, -6.291], [-2.564, 3.782, -6.273], [-1.281, 6.401, -5.451], [-1.241, 3.826, -5.432], [-1.303, 1.279, -5.42], [1.278, 3.834, -5.416], [-3.802, 3.82, -5.382], [-1.257, 5.112, -4.547], [1.274, 5.12, -4.519], [-1.268, 2.543, -4.506], [-3.81, 5.101, -4.507], [-3.825, 2.555, -4.5], [0.003, 5.116, -3.62], [-2.545, 2.552, -3.604], [-2.533, 5.11, -3.62], [0.01, 0.002, -3.609], [0.012, 2.551, -3.61], [0.0, 6.387, -2.71], [-2.555, 3.832, -2.71], [-2.555, 6.387, -2.71], [0.0, 1.278, -2.71], [0.0, 3.832, -2.71], [1.278, 3.832, -1.807], [-1.278, 1.278, -1.807], [-1.278, 3.832, -1.807], [-1.278, 6.387, -1.807], [-3.832, 3.832, -1.807], [1.278, 5.11, -0.903], [-1.278, 2.555, -0.903], [-1.278, 5.11, -0.903], [-3.832, 2.555, -0.903], [-3.832, 5.11, -0.903], [-2.555, 5.11, 0.0], [0.0, 0.0, 0.0], [0.0, 2.555, 0.0], [0.0, 5.11, 0.0], [-2.555, 2.555, 0.0], [-2.555, 6.387, 0.903], [0.0, 1.278, 0.903], [0.0, 3.832, 0.903], [0.0, 6.387, 0.903], [-2.555, 3.832, 0.903], [-1.278, 3.832, 1.807], [-1.278, 6.387, 1.807], [-3.832, 3.832, 1.807], [1.278, 3.832, 1.807], [-1.278, 1.278, 1.807], [-1.278, 5.11, 2.71], [-3.832, 2.555, 2.71], [-3.832, 5.11, 2.71], [1.278, 5.11, 2.71], [-1.278, 2.555, 2.71], [-0.002, 2.554, 3.612], [0.003, 5.112, 3.611], [-2.557, 2.548, 3.613], [-2.556, 5.109, 3.603], [0.002, 0.001, 3.608], [-2.579, 3.826, 4.506], [-2.54, 6.394, 4.502], [-0.004, 3.834, 4.51], [-2.548, 1.27, 4.537], [-0.013, 1.276, 4.533], [-1.311, 3.824, 5.388], [1.308, 3.837, 5.396], [-1.266, 6.377, 5.416], [-3.854, 3.844, 5.426], [-1.281, 1.277, 5.478], [-1.271, 5.071, 6.271], [1.291, 2.603, 6.289], [-3.835, 2.554, 6.322], [-1.295, 2.562, 6.353], [1.303, 5.1, 6.394], [0.018, 2.89, 7.16], [-0.024, 4.746, 7.159], [-2.532, 5.113, 7.206], [-2.587, 2.661, 7.231], [-2.512, 7.542, 7.253], [-2.652, 3.892, 8.071], [-2.371, 6.33, 8.113], [-0.489, 6.215, 8.694], [0.561, 1.511, 8.704], [-0.724, 3.753, 9.027], [-3.081, 6.063, 9.948], [0.183, 2.24, 10.994], [-0.351, 6.519, 11.066], [-1.895, 3.7, 11.181], [1.737, 5.17, 11.544], [-2.564, 5.614, 12.464], [-1.394, 2.028, 13.04], [-3.828, 3.167, 12.758], [-0.23, 4.432, 12.815], [0.664, 2.582, 14.217], [-0.813, 6.362, 14.296], [-2.153, 4.15, 14.422], [1.87, 4.834, 14.132], [0.604, 2.214, 16.575], [-0.699, 6.589, 16.685], [-2.0, 3.717, 16.764], [1.985, 5.105, 16.554], [-2.665, 5.721, 18.069], [-1.284, 1.786, 18.228], [-3.917, 3.151, 18.373], [0.069, 4.403, 17.884], [0.591, 2.572, 19.677], [-0.682, 6.185, 19.58], [-1.65, 3.954, 19.759], [1.645, 4.819, 19.867]]}}], "notes_on_the_results": {"notes": ["the search could add or remove atoms at the chemical potentials given, as if from a reservoir, and the interface energy includes what that gained; had the two crystals been their only source, with pure elements left over, the same cells would give 4.30 J/m², or less if those elements reacted in turn"]}, "run_times": ["structure search with the learned potential PET-MAD, 2 runs (99 to 126 atoms): 780 to 1,178 s each on 16 vCPUs (AMD EPYC).", "r²SCAN relaxation in our DFT code, 2 runs (99 to 126 atoms): 206 to 394 s each on 16 vCPUs (AMD EPYC, Intel Xeon).", "r²SCAN single point in our DFT code (99 atoms): 231 s on 16 vCPUs (AMD EPYC).", "r²SCAN single point in our DFT code (126 atoms): 295 s on 16 vCPUs (AMD EPYC)."]}